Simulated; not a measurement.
{"formula": "CaMg(AsO4)F", "space_group": "C2/c", "property": "point defect", "of": {"defect": "Al on Mg's site"}, "method": {"name": "HSE06 supercell at one k-point, with the atoms held where r²SCAN left them after a search in PBEsol, and corrected for its size", "program": "VASP 6.6.1, with our DFT code for the band gap and the permittivities, and pydefect 0.10.1 for the correction"}, "notes": ["Charges from +1 to −1 were calculated, in a supercell of 80 atoms whose images lie 10.0 Å apart. There, at one mean-value k-point, away from Γ, VASP relaxed eleven defect structures with PBEsol, and then, with r²SCAN, the best at each charge that the defect held. A relaxation stops, often at its first step in the second functional, once it is predicted to gain under 4 meV more in the first or 8 meV in the second, and that gain is counted. One that runs out of steps may have up to 50 meV left. The size correction (after Kumagai and Oba) uses a static permittivity of 7.9 to 15.1 by axis.", "Only the nearest neighbours are listed, so longer bonds may be left out.", "The remaining notes are on the crystal's structure and ground state.", "The gap in r²SCAN is typically 20 to 30% too narrow, by our tests."], "caution": "Some of these results are doubtful; see the notes after them.", "structure": {"cell": {"a": 6.698, "b": 8.944, "c": 7.066, "beta": 113.42}, "sites": [["Ca", "4e", 0, 0.3322, 0.25], ["Mg", "4a", 0, 0, 0], ["As", "4e", 0, 0.6787, 0.25], ["O", "8f", 0.1133, 0.2152, 0.6203], ["O", "8f", 0.179, 0.438, 0.9231], ["F", "4e", 0, 0.0818, 0.25]], "relaxed_in": "r²SCAN", "starting_structure": "a calculated one from the Materials Project"}, "values": {"host_band_gap_eV": 6.32, "stable_charges": [1, -1], "transition_levels": [{"charges": "+1/-1", "above_valence_band_eV": 5.17, "below_conduction_band_eV": 1.15}]}, "ground_state": {"method": "r²SCAN", "program": "our DFT code", "energy_above_hull_meV_per_atom": 0, "magnetic_order": "none"}, "notes_on_the_results": {"notes": ["VASP then ran HSE06 on three of the defect's structures and on the perfect cell, with the atoms held. Those are the states that were stable in r²SCAN or might become so, and the hybrid hasn't tested any other charge. The valence-band top is the perfect cell's highest level, moved by r²SCAN's step from its k-point to the true top, and the gap of 6.3 eV is HSE06's by our DFT code.", "As the Fermi level rises through the gap, the defect's charge goes from +1 to −1. (+1/−1) lies 5.17 eV above the valence-band top and 1.15 eV below the conduction-band bottom. It takes more than one electron at once (negative U), and there the charge 0 lies 0.40 eV higher.", "Counting from the valence-band top, the study from r²SCAN's energies, in the same gap, has (+1/0) at 4.60 eV; (0/−1) unsettled at 5.57 eV. That study's energy at a charge of 0 isn't plain r²SCAN's, whose self-interaction tends to spread a carrier. The trapped electron's energy is taken from its orbital, as calculated in the same structure without that carrier. Not all of that study's levels are settled.", "At a charge of +1, it has 2 F at 1.80 Å and 4 O at 1.90 to 1.95 Å, where Mg had 2 F at 1.91 Å and 4 O at 2.07 to 2.12 Å. At a charge of −1, it has 4 O at 1.75 to 1.98 Å and 2 F at 1.83 Å, where Mg had 2 F at 1.91 Å and 4 O at 2.07 to 2.12 Å, and one O atom has moved 0.7 Å away from the defect's site.", "With self-interaction taken out, the study in r²SCAN traps an electron 1.72 eV from the conduction-band bottom, at a charge of 0. Methods can differ by half an eV or more on such a carrier, even on one structure.", "HSE06 often makes so wide a gap too narrow, by a few tenths of an eV or, in the widest, by over 2 eV, so levels may lie further from one edge or both than is given, and one just inside the true gap may be missed.", "The remaining notes are on the crystal's structure and ground state.", "The crystal's relaxation began in space group Cc with 16 atoms in the primitive cell, and ended within 0.03 Å of the higher symmetry of space group C2/c."], "on_the_method": {"known_error": "Twenty donors' levels were 0.13 eV from measured ones on average, but the eight deeper than 0.1 eV were 0.3 off and the worst 1.2."}}, "run_times": {"this_property": ["Our DFT code, r²SCAN single point (16 atoms, 48 k-points): 9 s on 4 vCPUs (AMD EPYC).", "Our DFT code, HSE06 single point (16 atoms, 30 k-points): 26 s on 16 vCPUs (AMD EPYC).", "Our DFT code, r²SCAN single point with band energies (16 atoms, 120 k-points, bands at 4 k-points): 17 s on 4 vCPUs (AMD EPYC).", "Our DFT code, r²SCAN DFPT Γ-point phonons, permittivity and Born charges with their ground state (16 atoms, 48 k-points, further k-points of its own for the field's response): 34 s on 16 vCPUs (AMD EPYC).", "pydefect, finite-size charge corrections, 18 runs: 2 to 3 s each on 4 vCPUs (AMD EPYC), summing to 38 s.", "Its runs, timed or not, include those on the perfect crystal, and the semilocal search for the defect's structures."]}}